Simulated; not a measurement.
{"formula": "MnH2F6", "space_group": "C2/c", "property": "effective masses", "method": {"name": "r²SCAN+U+rVV10 without spin–orbit coupling or phonons, as the bare bands' conductivity masses, averaged over each edge's carriers at 300 K", "program": "The DFT code and BoltzTraP2 26.3.1"}, "notes": ["A carrier's mass is the harmonic mean over directions.", "The distance to the next band is the least at one k-point, among the states within 0.1 eV of the edge.", "A density-of-states mass is that of one band with both spins which would hold as many carriers.", "The moments are held in their order, which a real crystal may have lost at 300 K. Another order, even of nearly the same energy, can halve or double a heavy mass.", "Values are capped at 50 mₑ. A heavier mass is only rough, and the interpolation's noise can make it far too light.", "These masses can depend strongly on the U, and with the same U two codes differed by a quarter in one of our tests. Real carriers in such a crystal may hop as small polarons, which are left out.", "Coordinates of k are in the reciprocal axes of the conventional cell.", "The remaining notes are on the crystal's structure and ground state.", "In our tests on five chlorides and bromides, the gap in r²SCAN with a U was up to 1.5 eV too narrow. We have tested no fluoride, whose gap may be several eV too narrow.", "r²SCAN+U+rVV10 can choose the wrong magnetic order, or give one to a crystal that really has none."], "caution": "Some of these results are doubtful; see the notes after them.", "structure": {"cell": {"a": 9.71, "b": 8.416, "c": 4.724, "beta": 97.43}, "sites": [["Mn", "4e", 0, 0.1018, 0.25], ["H", "8f", 0.1333, 0.48, 0.8166], ["F", "8f", 0.1027, 0.0713, 0.6017], ["F", "8f", 0.1107, 0.2369, 0.1326], ["F", "8f", 0.1358, 0.4339, 0.6337]], "relaxed_in": "r²SCAN+U+rVV10 (U = 1.7 eV on Mn)", "starting_structure": "a calculated one from the Alexandria database"}, "values": {"electron_mass_mₑ": 28, "electron_masses_by_direction_mₑ": {"at 2° from c": 16, "at 2° from the normal to the bc plane": 40, "along b": "over 50"}, "electron_density_of_states_mass_mₑ": 14, "effective_density_of_conduction_states_at_300_K_per_cm3": 1.3e+21, "conduction_bottom_at": "near k = (0.16, 0, −0.18)", "distance_to_the_next_conduction_band_of_its_spin_eV": 0.01, "distance_to_the_conduction_bottom_of_the_other_spin_eV": 1.07, "hole_mass_mₑ": 13, "hole_masses_by_direction_mₑ": {"along b": 11, "along a": 11, "normal to the ab plane": 17}, "hole_density_of_states_mass_mₑ": 9.9, "effective_density_of_valence_states_at_300_K_per_cm3": 7.8e+20, "valence_top_at": "zone-boundary point k = (0.5, 0.5, 0)", "distance_to_the_next_valence_band_of_its_spin_eV": 0.0, "distance_to_the_valence_top_of_the_other_spin_eV": 0.33}, "ground_state": {"method": "r²SCAN+U+rVV10", "program": "dft", "energy_above_hull_meV_per_atom": 33, "magnetic_order": "ferromagnetic", "kind_of_order_is_decided_in_this_method": false}, "notes_on_the_results": {"notes": ["Electrons, whose edge lies at a point near k = (0.16, 0, −0.18): 15.7 mₑ at 2° from c, 40.5 at 2° from the normal to the bc plane and 54 along b, with a harmonic mean of 28.0. Their density-of-states mass, that of one band with both spins which would hold as many carriers as all their valleys do, is 13.9 mₑ. At the edge's own wavevector, the next band of its spin lies 0.44 eV higher. Among the states within 0.1 eV of the edge, that vertical distance falls to about 0.01 eV. The other spin's edge lies about 1.07 eV higher.", "The remaining notes are on the crystal's structure and ground state.", "The magnetic order is undecided, since the lowest states are too close to rank with confidence."], "on_the_method": {"known_error": "We have no test on magnets or on bands as narrow as its electrons' and holes', whose masses depend strongly on the functional and the U, and whose real carriers often hop as small polarons."}}, "run_times": {"this_property": ["r²SCAN+U+rVV10 single point with band energies, 6 runs (18 atoms, 224 k-points, spin-polarised): from 10 s (bands at 93 k-points) to 23 s (bands at 320 k-points) on 16 vCPUs, summing to 89 s.", "BoltzTraP2, band interpolation and Boltzmann transport (18 atoms, 12 bands, 401 irreducible k-points): 11 s on 4 vCPUs (AMD EPYC).", "Together these used 24 vCPU-minutes."]}}